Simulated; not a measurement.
{"material": "amorphous Hf₀.₆Be₀.₄O₁.₆ on 4H-SiC", "family": "amorphous insulators on GaN and silicon carbide", "design": {"channel": "4H-SiC", "host": "Hf", "guest": "Be", "share": 0.4, "nitrogen": 0}, "what": "one periodic stack of amorphous Hf₀.₆Be₀.₄O₁.₆ and 4H-SiC(0001), with two interfaces", "formula": "Be16Hf24C120H24O76Si120", "method": "Quenched from the melt with the learned potential PET-MAD, and partly relaxed in r²SCAN with the channel's inner planes held. The barriers use this stack's line-up, HSE06 edges for the channel, and dielectric-dependent PBE0 edges for the vibrating glass. The channel is two mirrored halves, whose backs are capped with hydrogen and face each other across a gap.", "check_against_measurements": {"summary": "Barriers for holes were compared with 18 photoemission values from three groups, mostly of simple oxides on GaN. A change of insulator within one group's values was 0.63 eV off, against 1.03 eV for predicting no change, but among the metal oxides alone it was hardly better than predicting no change. Barriers for electrons failed the same check (1.6 eV off, no better than no change), and oxynitrides, the interface's own dipole and the other properties are unchecked.", "properties": {"barrier for holes": {"bar": "missed, with an error in a change of 0.63 eV, where 0.5 was allowed and predicting no change gives 1.03", "least_change_taken_as_resolved": "0.65 eV"}}, "failed": {"barrier for electrons": "an error in a change of 1.63 eV, against a bar of 0.50 and 1.60 for predicting no change"}}, "known_limit": "Against 12 measured cases on GaN and SiC, ten of this method's conduction edges were within about 0.8 eV, as often high as low. MgO's was about 3 eV too low, and that of an oxide of Al and Ti 1.5 eV too high. So a change in the barrier for electrons between insulators was no better than predicting none.", "caveats": ["By our own rule, a cell is partly crystallised if its cations' strongest Bragg peak is over half a perfect crystal's. Glassy ones have 0.15 to 0.4 of it, and some lie between.", "The hybrid's gaps of these glasses can miss those of real films by about 2 eV either way. Silica's is 9.9 eV against a measured 8.9 (Afanas'ev and Stesmans, 2000), and MgO's barriers on GaN are 2.3 eV for holes and 0.1 for electrons, against a measured 1.2 and 2.8 (Supardan and colleagues, 2019)."], "against_photoemission": "This very pair wasn't compared. In the check's HfO₂ on 4H-SiC, the insulator's conduction edge over the channel's valence edge is 0.23 eV above one group's measured value, and the barrier for holes is 0.57 eV above one group's measured value. This design may miss by another amount.", "quench_ps": 13.8, "partly_crystallised": false, "strongest_bragg_peak_of_the_cations": 0.2, "barriers_ev": {"electrons": 0.861, "holes": 2.325}, "r2scan_gap_at_one_k_point_ev": 2.975, "largest_force_left_ev_angstrom": 0.077, "structure_from_learned_potential": {"lattice_angstrom": [[9.228, 5.328, 0.0], [-9.228, 5.328, 0.0], [0.0, 0.0, 43.828]], "sites_fractional": [["Si", 0.0017, 0.5008, 0.6235], ["Si", 0.1624, 0.8306, 0.6274], ["Si", 0.0057, 0.0024, 0.627], ["Si", 0.1655, 0.3302, 0.6259], ["Si", 0.3374, 0.6714, 0.6242], ["Si", 0.3338, 0.1656, 0.6257], ["Si", 0.5028, 0.5034, 0.6281], ["Si", 0.6669, 0.8344, 0.6244], ["Si", 0.5002, 0.9991, 0.6241], ["Si", 0.6634, 0.3316, 0.625], ["Si", 0.8358, 0.675, 0.6256], ["Si", 0.8346, 0.1708, 0.626], ["C", 0.1687, 0.6687, 0.611], ["C", 0.3314, 0.9971, 0.6116], ["C", 0.1682, 0.1664, 0.6109], ["C", 0.3347, 0.5008, 0.6128], ["C", 0.5022, 0.8351, 0.6097], ["C", 0.4992, 0.336, 0.6118], ["C", 0.6664, 0.6668, 0.611], ["C", 0.8367, 0.0025, 0.6126], ["C", 0.6662, 0.1668, 0.6104], ["C", 0.8326, 0.5024, 0.6122], ["C", 0.0023, 0.8363, 0.611], ["C", 0.0014, 0.3342, 0.6104], ["Si", 0.1672, 0.6675, 0.5678], ["Si", 0.3323, 0.9991, 0.5683], ["Si", 0.1666, 0.1661, 0.5681], ["Si", 0.3338, 0.4998, 0.5686], ["Si", 0.5003, 0.8337, 0.5672], ["Si", 0.4996, 0.3342, 0.5683], ["Si", 0.6663, 0.6662, 0.568], ["Si", 0.8344, 0.0006, 0.5686], ["Si", 0.6666, 0.1666, 0.5677], ["Si", 0.8328, 0.5005, 0.5682], ["Si", 0.0006, 0.8343, 0.5681], ["Si", 0.0003, 0.3331, 0.5677], ["C", 0.1667, 0.5, 0.5536], ["C", 0.3333, 0.8333, 0.5536], ["C", 0.1667, 1.0, 0.5536], ["C", 0.3333, 0.3333, 0.5536], ["C", 0.5, 0.6667, 0.5536], ["C", 0.5, 0.1667, 0.5536], ["C", 0.6667, 0.5, 0.5536], ["C", 0.8333, 0.8333, 0.5536], ["C", 0.6667, 1.0, 0.5536], ["C", 0.8333, 0.3333, 0.5536], ["C", 0.0, 0.6667, 0.5536], ["C", 0.0, 0.1667, 0.5536], ["Si", 0.1667, 0.5, 0.5104], ["Si", 0.3333, 0.8333, 0.5104], ["Si", 0.1667, 1.0, 0.5104], ["Si", 0.3333, 0.3333, 0.5104], ["Si", 0.5, 0.6667, 0.5104], ["Si", 0.5, 0.1667, 0.5104], ["Si", 0.6667, 0.5, 0.5104], ["Si", 0.8333, 0.8333, 0.5104], ["Si", 0.6667, 1.0, 0.5104], ["Si", 0.8333, 0.3333, 0.5104], ["Si", 0.0, 0.6667, 0.5104], ["Si", 0.0, 0.1667, 0.5104], ["C", 0.1667, 0.6667, 0.496], ["C", 0.3333, 0.0, 0.496], ["C", 0.1667, 0.1667, 0.496], ["C", 0.3333, 0.5, 0.496], ["C", 0.5, 0.8333, 0.496], ["C", 0.5, 0.3333, 0.496], ["C", 0.6667, 0.6667, 0.496], ["C", 0.8333, 0.0, 0.496], ["C", 0.6667, 0.1667, 0.496], ["C", 0.8333, 0.5, 0.496], ["C", 0.0, 0.8333, 0.496], ["C", 0.0, 0.3333, 0.496], ["Si", 0.1667, 0.6667, 0.4529], ["Si", 0.3333, 0.0, 0.4529], ["Si", 0.1667, 0.1667, 0.4529], ["Si", 0.3333, 0.5, 0.4529], ["Si", 0.5, 0.8333, 0.4529], ["Si", 0.5, 0.3333, 0.4529], ["Si", 0.6667, 0.6667, 0.4529], ["Si", 0.8333, 0.0, 0.4529], ["Si", 0.6667, 0.1667, 0.4529], ["Si", 0.8333, 0.5, 0.4529], ["Si", 0.0, 0.8333, 0.4529], ["Si", 0.0, 0.3333, 0.4529], ["C", 1.0, 0.5, 0.4387], ["C", 0.1667, 0.8333, 0.4387], ["C", 0.0, 0.0, 0.4387], ["C", 0.1667, 0.3333, 0.4387], ["C", 0.3333, 0.6667, 0.4387], ["C", 0.3333, 0.1667, 0.4387], ["C", 0.5, 0.5, 0.4387], ["C", 0.6667, 0.8333, 0.4387], ["C", 0.5, 1.0, 0.4387], ["C", 0.6667, 0.3333, 0.4387], ["C", 0.8333, 0.6667, 0.4387], ["C", 0.8333, 0.1667, 0.4387], ["Si", 1.0, 0.5, 0.3955], ["Si", 0.1667, 0.8333, 0.3955], ["Si", 0.0, 0.0, 0.3955], ["Si", 0.1667, 0.3333, 0.3955], ["Si", 0.3333, 0.6667, 0.3955], ["Si", 0.3333, 0.1667, 0.3955], ["Si", 0.5, 0.5, 0.3955], ["Si", 0.6667, 0.8333, 0.3955], ["Si", 0.5, 1.0, 0.3955], ["Si", 0.6667, 0.3333, 0.3955], ["Si", 0.8333, 0.6667, 0.3955], ["Si", 0.8333, 0.1667, 0.3955], ["C", 0.1667, 0.6667, 0.3811], ["C", 0.3333, 0.0, 0.3811], ["C", 0.1667, 0.1667, 0.3811], ["C", 0.3333, 0.5, 0.3811], ["C", 0.5, 0.8333, 0.3811], ["C", 0.5, 0.3333, 0.3811], ["C", 0.6667, 0.6667, 0.3811], ["C", 0.8333, 0.0, 0.3811], ["C", 0.6667, 0.1667, 0.3811], ["C", 0.8333, 0.5, 0.3811], ["C", 0.0, 0.8333, 0.3811], ["C", 0.0, 0.3333, 0.3811], ["H", 0.1667, 0.6667, 0.3567], ["H", 0.3333, 0.0, 0.3567], ["H", 0.1667, 0.1667, 0.3567], ["H", 0.3333, 0.5, 0.3567], ["H", 0.5, 0.8333, 0.3567], ["H", 0.5, 0.3333, 0.3567], ["H", 0.6667, 0.6667, 0.3567], ["H", 0.8333, 0.0, 0.3567], ["H", 0.6667, 0.1667, 0.3567], ["H", 0.8333, 0.5, 0.3567], ["H", 0.0, 0.8333, 0.3567], ["H", 0.0, 0.3333, 0.3567], ["Si", 0.0051, 0.5097, 0.0004], ["Si", 0.1678, 0.8403, 0.0008], ["Si", 0.0025, 0.0053, 0.9999], ["Si", 0.1623, 0.3347, 0.9978], ["Si", 0.3325, 0.6759, 0.9991], ["Si", 0.3342, 0.1726, 0.0006], ["Si", 0.5017, 0.5045, 0.9984], ["Si", 0.6705, 0.8428, 0.9998], ["Si", 0.5017, 0.0045, 0.0008], ["Si", 0.6672, 0.3399, 0.9992], ["Si", 0.8331, 0.6731, 0.9993], ["Si", 0.8358, 0.1775, 0.0016], ["C", 0.1685, 0.6741, 0.015], ["C", 0.3352, 0.0052, 0.0145], ["C", 0.1666, 0.1724, 0.014], ["C", 0.3318, 0.5043, 0.0112], ["C", 0.5014, 0.8371, 0.0142], ["C", 0.5011, 0.3389, 0.0143], ["C", 0.6669, 0.6728, 0.0137], ["C", 0.8368, 0.0084, 0.0142], ["C", 0.6663, 0.1722, 0.0144], ["C", 0.8355, 0.5064, 0.0134], ["C", 0.9998, 0.8377, 0.0143], ["C", 0.0027, 0.3415, 0.0148], ["Si", 0.1669, 0.6678, 0.0577], ["Si", 0.3337, 0.0008, 0.0576], ["Si", 0.1665, 0.168, 0.0572], ["Si", 0.3329, 0.5005, 0.0562], ["Si", 0.5, 0.8334, 0.0574], ["Si", 0.5003, 0.3344, 0.0572], ["Si", 0.6666, 0.6675, 0.057], ["Si", 0.8341, 0.0012, 0.0574], ["Si", 0.6663, 0.1677, 0.0576], ["Si", 0.8337, 0.5012, 0.057], ["Si", 0.9997, 0.8338, 0.0574], ["Si", 0.0009, 0.3348, 0.0576], ["C", 0.1667, 0.5, 0.0717], ["C", 0.3333, 0.8333, 0.0717], ["C", 0.1667, 1.0, 0.0717], ["C", 0.3333, 0.3333, 0.0717], ["C", 0.5, 0.6667, 0.0717], ["C", 0.5, 0.1667, 0.0717], ["C", 0.6667, 0.5, 0.0717], ["C", 0.8333, 0.8333, 0.0717], ["C", 0.6667, 1.0, 0.0717], ["C", 0.8333, 0.3333, 0.0717], ["C", 0.0, 0.6667, 0.0717], ["C", 0.0, 0.1667, 0.0717], ["Si", 0.1667, 0.5, 0.1149], ["Si", 0.3333, 0.8333, 0.1149], ["Si", 0.1667, 1.0, 0.1149], ["Si", 0.3333, 0.3333, 0.1149], ["Si", 0.5, 0.6667, 0.1149], ["Si", 0.5, 0.1667, 0.1149], ["Si", 0.6667, 0.5, 0.1149], ["Si", 0.8333, 0.8333, 0.1149], ["Si", 0.6667, 1.0, 0.1149], ["Si", 0.8333, 0.3333, 0.1149], ["Si", 0.0, 0.6667, 0.1149], ["Si", 0.0, 0.1667, 0.1149], ["C", 0.1667, 0.6667, 0.1293], ["C", 0.3333, 0.0, 0.1293], ["C", 0.1667, 0.1667, 0.1293], ["C", 0.3333, 0.5, 0.1293], ["C", 0.5, 0.8333, 0.1293], ["C", 0.5, 0.3333, 0.1293], ["C", 0.6667, 0.6667, 0.1293], ["C", 0.8333, 0.0, 0.1293], ["C", 0.6667, 0.1667, 0.1293], ["C", 0.8333, 0.5, 0.1293], ["C", 0.0, 0.8333, 0.1293], ["C", 0.0, 0.3333, 0.1293], ["Si", 0.1667, 0.6667, 0.1724], ["Si", 0.3333, 0.0, 0.1724], ["Si", 0.1667, 0.1667, 0.1724], ["Si", 0.3333, 0.5, 0.1724], ["Si", 0.5, 0.8333, 0.1724], ["Si", 0.5, 0.3333, 0.1724], ["Si", 0.6667, 0.6667, 0.1724], ["Si", 0.8333, 0.0, 0.1724], ["Si", 0.6667, 0.1667, 0.1724], ["Si", 0.8333, 0.5, 0.1724], ["Si", 0.0, 0.8333, 0.1724], ["Si", 0.0, 0.3333, 0.1724], ["C", 1.0, 0.5, 0.1866], ["C", 0.1667, 0.8333, 0.1866], ["C", 0.0, 0.0, 0.1866], ["C", 0.1667, 0.3333, 0.1866], ["C", 0.3333, 0.6667, 0.1866], ["C", 0.3333, 0.1667, 0.1866], ["C", 0.5, 0.5, 0.1866], ["C", 0.6667, 0.8333, 0.1866], ["C", 0.5, 1.0, 0.1866], ["C", 0.6667, 0.3333, 0.1866], ["C", 0.8333, 0.6667, 0.1866], ["C", 0.8333, 0.1667, 0.1866], ["Si", 1.0, 0.5, 0.2298], ["Si", 0.1667, 0.8333, 0.2298], ["Si", 0.0, 0.0, 0.2298], ["Si", 0.1667, 0.3333, 0.2298], ["Si", 0.3333, 0.6667, 0.2298], ["Si", 0.3333, 0.1667, 0.2298], ["Si", 0.5, 0.5, 0.2298], ["Si", 0.6667, 0.8333, 0.2298], ["Si", 0.5, 1.0, 0.2298], ["Si", 0.6667, 0.3333, 0.2298], ["Si", 0.8333, 0.6667, 0.2298], ["Si", 0.8333, 0.1667, 0.2298], ["C", 0.1667, 0.6667, 0.2442], ["C", 0.3333, 0.0, 0.2442], ["C", 0.1667, 0.1667, 0.2442], ["C", 0.3333, 0.5, 0.2442], ["C", 0.5, 0.8333, 0.2442], ["C", 0.5, 0.3333, 0.2442], ["C", 0.6667, 0.6667, 0.2442], ["C", 0.8333, 0.0, 0.2442], ["C", 0.6667, 0.1667, 0.2442], ["C", 0.8333, 0.5, 0.2442], ["C", 0.0, 0.8333, 0.2442], ["C", 0.0, 0.3333, 0.2442], ["H", 0.1667, 0.6667, 0.2686], ["H", 0.3333, 0.0, 0.2686], ["H", 0.1667, 0.1667, 0.2686], ["H", 0.3333, 0.5, 0.2686], ["H", 0.5, 0.8333, 0.2686], ["H", 0.5, 0.3333, 0.2686], ["H", 0.6667, 0.6667, 0.2686], ["H", 0.8333, 0.0, 0.2686], ["H", 0.6667, 0.1667, 0.2686], ["H", 0.8333, 0.5, 0.2686], ["H", 0.0, 0.8333, 0.2686], ["H", 0.0, 0.3333, 0.2686], ["O", 0.6725, 0.2007, 0.9036], ["Hf", 0.6921, 0.0665, 0.932], ["Hf", 0.6629, 0.4979, 0.9341], ["O", 0.1006, 0.8436, 0.8463], ["Hf", 0.5083, 0.2135, 0.8755], ["O", 0.5084, 0.8828, 0.914], ["O", 0.3211, 0.7026, 0.9617], ["Be", 0.9677, 0.5142, 0.7336], ["O", 0.6452, 0.8174, 0.6618], ["O", 0.655, 0.187, 0.7154], ["O", 0.845, 0.5477, 0.8104], ["O", 0.2883, 0.5101, 0.7168], ["Be", 0.6818, 0.6915, 0.6748], ["O", 0.1692, 0.8386, 0.9631], ["Hf", 0.1995, 0.0182, 0.933], ["O", 0.4748, 0.0271, 0.8538], ["O", 0.1282, 0.6653, 0.7281], ["Hf", 0.2304, 0.5365, 0.8414], ["O", 0.3111, 0.7653, 0.8401], ["O", 0.3495, 0.6946, 0.6622], ["O", 0.9905, 0.318, 0.9148], ["O", 0.842, 0.2045, 0.9642], ["Hf", 0.2937, 0.5697, 0.7682], ["Hf", 0.5649, 0.5292, 0.7903], ["O", 0.012, 0.8676, 0.9092], ["O", 0.1564, 0.3277, 0.8524], ["Hf", 0.4752, 0.1313, 0.6914], ["Be", 0.9926, 0.3546, 0.7819], ["O", 0.6529, 0.3138, 0.6624], ["O", 0.5193, 0.8453, 0.7108], ["O", 0.3718, 0.5423, 0.8073], ["Be", 0.4268, 0.8442, 0.9446], ["O", 0.1885, 0.0667, 0.7652], ["O", 0.913, 0.1819, 0.7925], ["O", 0.7404, 0.5898, 0.7602], ["O", 0.987, 0.8118, 0.7185], ["Hf", 0.1739, 0.595, 0.6906], ["O", 0.8363, 0.6851, 0.8604], ["O", 0.0064, 0.9953, 0.9623], ["O", 0.5538, 0.4118, 0.8935], ["O", 0.0064, 0.5029, 0.661], ["Be", 0.0009, 0.8335, 0.6802], ["O", 0.6867, 0.6811, 0.9094], ["O", 0.8498, 0.0208, 0.7317], ["O", 0.8371, 0.7111, 0.6626], ["O", 0.915, 0.4519, 0.767], ["O", 0.3432, 0.1597, 0.6625], ["Be", 0.1617, 0.6863, 0.9471], ["Be", 0.7706, 0.4664, 0.7743], ["O", 0.8435, 0.5149, 0.7138], ["Be", 0.9943, 0.3581, 0.9502], ["O", 0.1446, 0.1643, 0.9082], ["Be", 0.9996, 0.5786, 0.7942], ["Hf", 0.6595, 0.8501, 0.7377], ["O", 0.1577, 0.3112, 0.6626], ["O", 0.0297, 0.5172, 0.9626], ["O", 0.5118, 0.6405, 0.7555], ["Hf", 0.6207, 0.6036, 0.8649], ["Hf", 0.8366, 0.8574, 0.9318], ["O", 0.8358, 0.1897, 0.6625], ["Be", 0.4631, 0.9144, 0.7765], ["Be", 0.5146, 0.8446, 0.6759], ["O", 0.5088, 0.9939, 0.9631], ["Hf", 0.416, 0.1986, 0.7591], ["O", 0.4407, 0.6353, 0.8663], ["Be", 0.1284, 0.3535, 0.7234], ["Be", 0.7048, 0.416, 0.8266], ["O", 0.681, 0.6775, 0.7112], ["Hf", 0.8151, 0.3285, 0.6911], ["Hf", 0.1531, 0.8587, 0.7463], ["O", 0.1117, 0.5163, 0.8022], ["O", 0.6874, 0.8687, 0.9625], ["Hf", 0.8723, 0.37, 0.8851], ["O", 0.1333, 0.8103, 0.6648], ["O", 0.895, 0.9142, 0.7833], ["O", 0.6736, 0.9403, 0.8492], ["O", 0.3436, 0.0176, 0.7266], ["O", 0.0255, 0.0055, 0.6651], ["O", 0.5262, 0.5276, 0.6663], ["Hf", 0.9144, 0.7783, 0.8178], ["O", 0.6708, 0.3519, 0.9622], ["O", 0.5712, 0.4443, 0.8336], ["Hf", 0.4759, 0.4913, 0.7169], ["O", 0.1761, 0.7285, 0.9129], ["O", 0.3309, 0.7692, 0.7686], ["O", 0.857, 0.5212, 0.9069], ["O", 0.6184, 0.9303, 0.7782], ["O", 0.8218, 0.6766, 0.9614], ["O", 0.3102, 0.1392, 0.8461], ["Hf", 0.4896, 0.849, 0.869], ["Hf", 0.131, 0.1396, 0.8618], ["O", 0.6056, 0.3426, 0.784], ["O", 0.8169, 0.0099, 0.9112], ["O", 0.4791, 0.3034, 0.7167], ["O", 0.046, 0.5312, 0.8634], ["O", 0.6894, 0.7177, 0.8179], ["O", 0.5156, 0.5021, 0.9614], ["O", 0.114, 0.3516, 0.7603], ["O", 0.9578, 0.9942, 0.8389], ["O", 0.3207, 0.1626, 0.964], ["O", 0.5003, 0.9853, 0.662], ["Be", 0.1009, 0.1668, 0.6815], ["O", 0.0677, 0.7609, 0.7876], ["Hf", 0.7838, 0.9829, 0.8105], ["Hf", 0.3011, 0.9471, 0.8275], ["Hf", 0.0255, 0.7079, 0.8846], ["O", 0.395, 0.3798, 0.7617], ["O", 0.1206, 0.2052, 0.7159], ["O", 0.4091, 0.0253, 0.7874], ["Hf", 0.0215, 0.1148, 0.7574], ["Be", 0.0952, 0.2585, 0.9258], ["O", 0.7178, 0.3214, 0.8517], ["Be", 0.8146, 0.6437, 0.7257], ["O", 0.3614, 0.0817, 0.9052], ["O", 0.128, 0.3224, 0.9603], ["O", 0.0142, 0.4039, 0.7127]]}, "structure_after_r2scan": {"lattice_angstrom": [[9.228, 5.328, 0.0], [-9.228, 5.328, 0.0], [0.0, 0.0, 43.828]], "sites_fractional": [["Si", 0.9995, 0.4968, 0.6241], ["Si", 0.16, 0.8289, 0.6272], ["Si", 0.0028, 0.003, 0.6265], ["Si", 0.165, 0.331, 0.6259], ["Si", 0.3352, 0.6678, 0.624], ["Si", 0.333, 0.163, 0.6259], ["Si", 0.5021, 0.499, 0.628], ["Si", 0.6663, 0.8302, 0.6245], ["Si", 0.4988, 0.994, 0.6239], ["Si", 0.6623, 0.3268, 0.6253], ["Si", 0.8357, 0.6711, 0.6253], ["Si", 0.8325, 0.1649, 0.625], ["C", 0.1663, 0.6658, 0.6113], ["C", 0.3307, 0.9948, 0.6118], ["C", 0.1688, 0.1676, 0.6112], ["C", 0.3345, 0.4987, 0.6126], ["C", 0.5009, 0.831, 0.6098], ["C", 0.499, 0.3327, 0.612], ["C", 0.6661, 0.6634, 0.6111], ["C", 0.8332, 0.9981, 0.6116], ["C", 0.6646, 0.1631, 0.6104], ["C", 0.8316, 0.4989, 0.6125], ["C", 0.0002, 0.8351, 0.6109], ["C", 1.0, 0.3313, 0.6103], ["Si", 0.1667, 0.6669, 0.568], ["Si", 0.3322, 0.9987, 0.5683], ["Si", 0.167, 0.1669, 0.5682], ["Si", 0.3338, 0.4993, 0.5685], ["Si", 0.5003, 0.833, 0.5672], ["Si", 0.4997, 0.3336, 0.5684], ["Si", 0.6664, 0.6657, 0.568], ["Si", 0.8335, 0.9995, 0.5682], ["Si", 0.6661, 0.1659, 0.5677], ["Si", 0.8327, 0.4998, 0.5683], ["Si", 0.0002, 0.8341, 0.5681], ["Si", 0.0002, 0.3327, 0.5677], ["C", 0.1667, 0.5, 0.5536], ["C", 0.3333, 0.8333, 0.5536], ["C", 0.1667, 1.0, 0.5536], ["C", 0.3333, 0.3333, 0.5536], ["C", 0.5, 0.6667, 0.5536], ["C", 0.5, 0.1667, 0.5536], ["C", 0.6667, 0.5, 0.5536], ["C", 0.8333, 0.8333, 0.5536], ["C", 0.6667, 1.0, 0.5536], ["C", 0.8333, 0.3333, 0.5536], ["C", 0.0, 0.6667, 0.5536], ["C", 0.0, 0.1667, 0.5536], ["Si", 0.1667, 0.5, 0.5104], ["Si", 0.3333, 0.8333, 0.5104], ["Si", 0.1667, 1.0, 0.5104], ["Si", 0.3333, 0.3333, 0.5104], ["Si", 0.5, 0.6667, 0.5104], ["Si", 0.5, 0.1667, 0.5104], ["Si", 0.6667, 0.5, 0.5104], ["Si", 0.8333, 0.8333, 0.5104], ["Si", 0.6667, 1.0, 0.5104], ["Si", 0.8333, 0.3333, 0.5104], ["Si", 0.0, 0.6667, 0.5104], ["Si", 0.0, 0.1667, 0.5104], ["C", 0.1667, 0.6667, 0.496], ["C", 0.3333, 0.0, 0.496], ["C", 0.1667, 0.1667, 0.496], ["C", 0.3333, 0.5, 0.496], ["C", 0.5, 0.8333, 0.496], ["C", 0.5, 0.3333, 0.496], ["C", 0.6667, 0.6667, 0.496], ["C", 0.8333, 0.0, 0.496], ["C", 0.6667, 0.1667, 0.496], ["C", 0.8333, 0.5, 0.496], ["C", 0.0, 0.8333, 0.496], ["C", 0.0, 0.3333, 0.496], ["Si", 0.1667, 0.6667, 0.4529], ["Si", 0.3333, 0.0, 0.4529], ["Si", 0.1667, 0.1667, 0.4529], ["Si", 0.3333, 0.5, 0.4529], ["Si", 0.5, 0.8333, 0.4529], ["Si", 0.5, 0.3333, 0.4529], ["Si", 0.6667, 0.6667, 0.4529], ["Si", 0.8333, 0.0, 0.4529], ["Si", 0.6667, 0.1667, 0.4529], ["Si", 0.8333, 0.5, 0.4529], ["Si", 0.0, 0.8333, 0.4529], ["Si", 0.0, 0.3333, 0.4529], ["C", 1.0, 0.5, 0.4387], ["C", 0.1667, 0.8333, 0.4387], ["C", 0.0, 0.0, 0.4387], ["C", 0.1667, 0.3333, 0.4387], ["C", 0.3333, 0.6667, 0.4387], ["C", 0.3333, 0.1667, 0.4387], ["C", 0.5, 0.5, 0.4387], ["C", 0.6667, 0.8333, 0.4387], ["C", 0.5, 1.0, 0.4387], ["C", 0.6667, 0.3333, 0.4387], ["C", 0.8333, 0.6667, 0.4387], ["C", 0.8333, 0.1667, 0.4387], ["Si", 1.0, 0.5, 0.3955], ["Si", 0.1667, 0.8333, 0.3955], ["Si", 0.0, 0.0, 0.3955], ["Si", 0.1667, 0.3333, 0.3955], ["Si", 0.3333, 0.6667, 0.3955], ["Si", 0.3333, 0.1667, 0.3955], ["Si", 0.5, 0.5, 0.3955], ["Si", 0.6667, 0.8333, 0.3955], ["Si", 0.5, 1.0, 0.3955], ["Si", 0.6667, 0.3333, 0.3955], ["Si", 0.8333, 0.6667, 0.3955], ["Si", 0.8333, 0.1667, 0.3955], ["C", 0.1667, 0.6667, 0.3811], ["C", 0.3333, 0.0, 0.3811], ["C", 0.1667, 0.1667, 0.3811], ["C", 0.3333, 0.5, 0.3811], ["C", 0.5, 0.8333, 0.3811], ["C", 0.5, 0.3333, 0.3811], ["C", 0.6667, 0.6667, 0.3811], ["C", 0.8333, 0.0, 0.3811], ["C", 0.6667, 0.1667, 0.3811], ["C", 0.8333, 0.5, 0.3811], ["C", 0.0, 0.8333, 0.3811], ["C", 0.0, 0.3333, 0.3811], ["H", 0.1667, 0.6667, 0.3567], ["H", 0.3333, 0.0, 0.3567], ["H", 0.1667, 0.1667, 0.3567], ["H", 0.3333, 0.5, 0.3567], ["H", 0.5, 0.8333, 0.3567], ["H", 0.5, 0.3333, 0.3567], ["H", 0.6667, 0.6667, 0.3567], ["H", 0.8333, 0.0, 0.3567], ["H", 0.6667, 0.1667, 0.3567], ["H", 0.8333, 0.5, 0.3567], ["H", 0.0, 0.8333, 0.3567], ["H", 0.0, 0.3333, 0.3567], ["Si", 0.0036, 0.5039, 0.0004], ["Si", 0.1665, 0.8347, 0.0008], ["Si", 0.0014, 0.0001, 0.9997], ["Si", 0.1615, 0.3298, 0.9979], ["Si", 0.3316, 0.6704, 0.9994], ["Si", 0.3331, 0.1676, 0.0005], ["Si", 0.5007, 0.4998, 0.9984], ["Si", 0.6697, 0.8378, 0.9998], ["Si", 0.5003, 0.9993, 0.0007], ["Si", 0.6659, 0.3343, 0.9996], ["Si", 0.8317, 0.6675, 0.9993], ["Si", 0.8343, 0.1721, 0.0016], ["C", 0.1671, 0.6691, 0.015], ["C", 0.3343, 0.0007, 0.0144], ["C", 0.1658, 0.1678, 0.0139], ["C", 0.3311, 0.4999, 0.0112], ["C", 0.5007, 0.8328, 0.0143], ["C", 0.4997, 0.3343, 0.0143], ["C", 0.666, 0.6685, 0.0136], ["C", 0.836, 0.004, 0.0141], ["C", 0.6651, 0.1674, 0.0143], ["C", 0.8345, 0.5017, 0.0134], ["C", 0.9988, 0.833, 0.0142], ["C", 0.0015, 0.3365, 0.0148], ["Si", 0.1666, 0.667, 0.0577], ["Si", 0.3336, 1.0, 0.0575], ["Si", 0.1661, 0.1671, 0.0571], ["Si", 0.3327, 0.4996, 0.0563], ["Si", 0.5, 0.8327, 0.0574], ["Si", 0.5, 0.3335, 0.0572], ["Si", 0.6663, 0.6668, 0.057], ["Si", 0.8341, 0.0006, 0.0573], ["Si", 0.6659, 0.1668, 0.0575], ["Si", 0.8336, 0.5005, 0.057], ["Si", 0.9994, 0.8329, 0.0573], ["Si", 0.0006, 0.334, 0.0576], ["C", 0.1667, 0.5, 0.0717], ["C", 0.3333, 0.8333, 0.0717], ["C", 0.1667, 1.0, 0.0717], ["C", 0.3333, 0.3333, 0.0717], ["C", 0.5, 0.6667, 0.0717], ["C", 0.5, 0.1667, 0.0717], ["C", 0.6667, 0.5, 0.0717], ["C", 0.8333, 0.8333, 0.0717], ["C", 0.6667, 1.0, 0.0717], ["C", 0.8333, 0.3333, 0.0717], ["C", 0.0, 0.6667, 0.0717], ["C", 0.0, 0.1667, 0.0717], ["Si", 0.1667, 0.5, 0.1149], ["Si", 0.3333, 0.8333, 0.1149], ["Si", 0.1667, 1.0, 0.1149], ["Si", 0.3333, 0.3333, 0.1149], ["Si", 0.5, 0.6667, 0.1149], ["Si", 0.5, 0.1667, 0.1149], ["Si", 0.6667, 0.5, 0.1149], ["Si", 0.8333, 0.8333, 0.1149], ["Si", 0.6667, 1.0, 0.1149], ["Si", 0.8333, 0.3333, 0.1149], ["Si", 0.0, 0.6667, 0.1149], ["Si", 0.0, 0.1667, 0.1149], ["C", 0.1667, 0.6667, 0.1293], ["C", 0.3333, 0.0, 0.1293], ["C", 0.1667, 0.1667, 0.1293], ["C", 0.3333, 0.5, 0.1293], ["C", 0.5, 0.8333, 0.1293], ["C", 0.5, 0.3333, 0.1293], ["C", 0.6667, 0.6667, 0.1293], ["C", 0.8333, 0.0, 0.1293], ["C", 0.6667, 0.1667, 0.1293], ["C", 0.8333, 0.5, 0.1293], ["C", 0.0, 0.8333, 0.1293], ["C", 0.0, 0.3333, 0.1293], ["Si", 0.1667, 0.6667, 0.1724], ["Si", 0.3333, 0.0, 0.1724], ["Si", 0.1667, 0.1667, 0.1724], ["Si", 0.3333, 0.5, 0.1724], ["Si", 0.5, 0.8333, 0.1724], ["Si", 0.5, 0.3333, 0.1724], ["Si", 0.6667, 0.6667, 0.1724], ["Si", 0.8333, 0.0, 0.1724], ["Si", 0.6667, 0.1667, 0.1724], ["Si", 0.8333, 0.5, 0.1724], ["Si", 0.0, 0.8333, 0.1724], ["Si", 0.0, 0.3333, 0.1724], ["C", 1.0, 0.5, 0.1866], ["C", 0.1667, 0.8333, 0.1866], ["C", 0.0, 0.0, 0.1866], ["C", 0.1667, 0.3333, 0.1866], ["C", 0.3333, 0.6667, 0.1866], ["C", 0.3333, 0.1667, 0.1866], ["C", 0.5, 0.5, 0.1866], ["C", 0.6667, 0.8333, 0.1866], ["C", 0.5, 1.0, 0.1866], ["C", 0.6667, 0.3333, 0.1866], ["C", 0.8333, 0.6667, 0.1866], ["C", 0.8333, 0.1667, 0.1866], ["Si", 1.0, 0.5, 0.2298], ["Si", 0.1667, 0.8333, 0.2298], ["Si", 0.0, 0.0, 0.2298], ["Si", 0.1667, 0.3333, 0.2298], ["Si", 0.3333, 0.6667, 0.2298], ["Si", 0.3333, 0.1667, 0.2298], ["Si", 0.5, 0.5, 0.2298], ["Si", 0.6667, 0.8333, 0.2298], ["Si", 0.5, 1.0, 0.2298], ["Si", 0.6667, 0.3333, 0.2298], ["Si", 0.8333, 0.6667, 0.2298], ["Si", 0.8333, 0.1667, 0.2298], ["C", 0.1667, 0.6667, 0.2442], ["C", 0.3333, 0.0, 0.2442], ["C", 0.1667, 0.1667, 0.2442], ["C", 0.3333, 0.5, 0.2442], ["C", 0.5, 0.8333, 0.2442], ["C", 0.5, 0.3333, 0.2442], ["C", 0.6667, 0.6667, 0.2442], ["C", 0.8333, 0.0, 0.2442], ["C", 0.6667, 0.1667, 0.2442], ["C", 0.8333, 0.5, 0.2442], ["C", 0.0, 0.8333, 0.2442], ["C", 0.0, 0.3333, 0.2442], ["H", 0.1667, 0.6667, 0.2686], ["H", 0.3333, 0.0, 0.2686], ["H", 0.1667, 0.1667, 0.2686], ["H", 0.3333, 0.5, 0.2686], ["H", 0.5, 0.8333, 0.2686], ["H", 0.5, 0.3333, 0.2686], ["H", 0.6667, 0.6667, 0.2686], ["H", 0.8333, 0.0, 0.2686], ["H", 0.6667, 0.1667, 0.2686], ["H", 0.8333, 0.5, 0.2686], ["H", 0.0, 0.8333, 0.2686], ["H", 0.0, 0.3333, 0.2686], ["O", 0.6696, 0.1863, 0.904], ["Hf", 0.691, 0.0528, 0.9323], ["Hf", 0.66, 0.4864, 0.9346], ["O", 0.0996, 0.8178, 0.8456], ["Hf", 0.5075, 0.1981, 0.875], ["O", 0.5074, 0.8672, 0.9144], ["O", 0.3201, 0.694, 0.9619], ["Be", 0.9687, 0.4813, 0.7328], ["O", 0.6435, 0.8063, 0.6619], ["O", 0.6454, 0.1603, 0.7146], ["O", 0.8401, 0.5203, 0.8098], ["O", 0.2884, 0.4737, 0.7185], ["Be", 0.6808, 0.6789, 0.6751], ["O", 0.1674, 0.8293, 0.963], ["Hf", 0.1977, 0.0093, 0.9335], ["O", 0.4712, 0.0042, 0.8558], ["O", 0.132, 0.6254, 0.7254], ["Hf", 0.2287, 0.5144, 0.8417], ["O", 0.3126, 0.7444, 0.8395], ["O", 0.345, 0.6803, 0.6623], ["O", 0.9885, 0.3058, 0.9149], ["O", 0.8401, 0.1958, 0.9641], ["Hf", 0.2894, 0.5425, 0.7681], ["Hf", 0.5613, 0.5029, 0.7911], ["O", 0.0109, 0.8545, 0.9087], ["O", 0.1538, 0.304, 0.8518], ["Hf", 0.4659, 0.1117, 0.6909], ["Be", 0.9886, 0.3242, 0.7824], ["O", 0.6513, 0.3024, 0.6628], ["O", 0.5168, 0.8244, 0.7109], ["O", 0.3696, 0.5204, 0.8071], ["Be", 0.4267, 0.8344, 0.9449], ["O", 0.1897, 0.0396, 0.7661], ["O", 0.909, 0.1522, 0.7926], ["O", 0.7306, 0.5561, 0.7596], ["O", 0.9869, 0.7719, 0.7195], ["Hf", 0.1748, 0.5383, 0.6885], ["O", 0.8344, 0.662, 0.8599], ["O", 0.0041, 0.9866, 0.9621], ["O", 0.5534, 0.3957, 0.8941], ["O", 0.0034, 0.491, 0.6617], ["Be", 0.9924, 0.7789, 0.6824], ["O", 0.6874, 0.6688, 0.9087], ["O", 0.8485, 0.9897, 0.7327], ["O", 0.8363, 0.6966, 0.6631], ["O", 0.9133, 0.4233, 0.7668], ["O", 0.3418, 0.1561, 0.6628], ["Be", 0.1612, 0.6751, 0.9475], ["Be", 0.7678, 0.438, 0.7742], ["O", 0.8424, 0.4877, 0.7147], ["Be", 0.9926, 0.3483, 0.9503], ["O", 0.1402, 0.1516, 0.9086], ["Be", 0.9951, 0.5491, 0.7939], ["Hf", 0.6553, 0.8246, 0.7376], ["O", 0.1596, 0.3301, 0.664], ["O", 0.0287, 0.5085, 0.9626], ["O", 0.5087, 0.6144, 0.7556], ["Hf", 0.6198, 0.5831, 0.865], ["Hf", 0.8354, 0.8452, 0.9316], ["O", 0.8332, 0.1748, 0.6617], ["Be", 0.46, 0.8859, 0.7769], ["Be", 0.5125, 0.8308, 0.6761], ["O", 0.5072, 0.9853, 0.9629], ["Hf", 0.4115, 0.1689, 0.7598], ["O", 0.4354, 0.6107, 0.8665], ["Be", 0.1233, 0.3222, 0.7257], ["Be", 0.6927, 0.3799, 0.8239], ["O", 0.6831, 0.6592, 0.7115], ["Hf", 0.8064, 0.3031, 0.6911], ["Hf", 0.1634, 0.8167, 0.7457], ["O", 0.109, 0.4906, 0.8023], ["O", 0.687, 0.8605, 0.9623], ["Hf", 0.8684, 0.3534, 0.8849], ["O", 0.1312, 0.8102, 0.6641], ["O", 0.8954, 0.886, 0.7841], ["O", 0.6691, 0.9085, 0.8496], ["O", 0.3413, 0.9927, 0.7265], ["O", 0.0184, 0.0215, 0.6632], ["O", 0.5254, 0.5173, 0.6665], ["Hf", 0.9142, 0.7494, 0.8172], ["O", 0.6689, 0.3428, 0.9624], ["O", 0.5652, 0.4178, 0.8344], ["Hf", 0.482, 0.4694, 0.7178], ["O", 0.1753, 0.7131, 0.9131], ["O", 0.3236, 0.7452, 0.7668], ["O", 0.8545, 0.5054, 0.9068], ["O", 0.6129, 0.8992, 0.7788], ["O", 0.8199, 0.6673, 0.9614], ["O", 0.3073, 0.117, 0.8458], ["Hf", 0.4867, 0.8254, 0.8696], ["Hf", 0.1285, 0.1174, 0.8623], ["O", 0.6073, 0.3145, 0.7866], ["O", 0.8153, 0.997, 0.9107], ["O", 0.4785, 0.2807, 0.7179], ["O", 0.0455, 0.5129, 0.8637], ["O", 0.6879, 0.6932, 0.8176], ["O", 0.5143, 0.4952, 0.9614], ["O", 0.1132, 0.324, 0.7616], ["O", 0.9572, 0.9722, 0.8395], ["O", 0.3197, 0.1549, 0.9639], ["O", 0.4969, 0.9722, 0.6619], ["Be", 0.0947, 0.1648, 0.681], ["O", 0.0631, 0.7278, 0.7863], ["Hf", 0.781, 0.9525, 0.8108], ["Hf", 0.3022, 0.9269, 0.8283], ["Hf", 0.0229, 0.6901, 0.8852], ["O", 0.3956, 0.3521, 0.7633], ["O", 0.117, 0.1801, 0.716], ["O", 0.4101, 0.9978, 0.788], ["Hf", 0.0214, 0.0843, 0.7578], ["Be", 0.0933, 0.2476, 0.9261], ["O", 0.7144, 0.2971, 0.851], ["Be", 0.8171, 0.6171, 0.7267], ["O", 0.357, 0.0714, 0.9051], ["O", 0.1268, 0.3146, 0.9604], ["O", 0.004, 0.3636, 0.7134]]}, "definitions": "The barrier for holes is the channel's valence edge less the insulator's, and that for electrons is the insulator's conduction edge less the channel's. By our own rule, the glass's valence edge passes over one filled level for every 20 anions, which in oxides usually puts it 0.2 to 0.7 eV under the highest, and with nitrogen can put it further. Its conduction edge passes over up to as many empty levels that are spread over fewer than ten atoms.", "run_times": ["r²SCAN and HSE06 on the channel's crystal (8 atoms): 8 s on 16 vCPUs (Intel Xeon).", "melt, quench and vibrations of the glass with PET-MAD, 6 runs (112 atoms): 1,056 to 1,323 s each on 4 vCPUs (Intel Xeon).", "r²SCAN relaxation of the glass in the DFT code, 6 runs (112 atoms): 329 to 565 s each on 16 vCPUs (Intel Xeon).", "levels of the glass in the DFT code, once with HSE06 and twice with dielectric-dependent PBE0, 6 runs (112 atoms): 555 to 1,049 s each on 16 vCPUs (Intel Xeon).", "melt and quench of the insulator on the channel with PET-MAD, 10 runs (284 atoms): 1,128 to 2,516 s each on 16 vCPUs (AMD EPYC).", "r²SCAN relaxation of the stack in the DFT code, 10 runs (380 atoms): 295 to 687 s each on 16 vCPUs (Intel Xeon)."]}